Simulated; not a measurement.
{"formula": "Ca8Mg5Fe2Si16O48", "space_group": "C2", "property": "magnetic ground state among collinear orders", "method": {"name": "r²SCAN+U (U = 2.5 eV on Fe)", "program": "dft", "known_error": "On oxides and halides with a U in our tests, it told rightly whether a magnet has a net moment or is an antiferromagnet in 158 of 184, missed measured ordered moments by 0.3 μB on average, and gave an order to 10 of 11 that really have none. Its competing phases and elements may have used any of our builds. Put on one zero, their energies agreed within 0.13 meV per atom in nine of ten, but about one magnetic run in fifty ended in another state."}, "notes": ["The moments are spins alone, and a site's is that within a sphere whose radius is about 0.4 of its atom's shortest bond.", "A label such as O4 counts that element's sites, in the structure's order.", "In our tests on oxides, the gap in r²SCAN with a U missed measured ones by 0.5 eV on average, and was about as often too wide as too narrow."], "caution": "Some of these results are doubtful; see the notes after them.", "structure": {"cell": {"a": 12.213, "b": 8.932, "c": 16.183, "beta": 94.1}, "sites": [["Ca", "2a", 0, 0, 0], ["Ca", "2b", 0, 0.5092, 0.5], ["Ca", "4c", 0.1121, 0.9122, 0.3872], ["Ca", "4c", 0.1278, 0.3995, 0.877], ["Ca", "4c", 0.2471, 1.0005, 0.7447], ["Mg", "2a", 0, 0.6092, 0], ["Mg", "4c", 0.1264, 0.7916, 0.8749], ["Mg", "4c", 0.2448, 0.1047, 0.249], ["Fe", "4c", 0.1175, 0.2891, 0.3797], ["Si", "4c", 0.0125, 0.6046, 0.2734], ["Si", "4c", 0.0178, 0.1101, 0.7732], ["Si", "4c", 0.1113, 0.2951, 0.1024], ["Si", "4c", 0.1182, 0.7889, 0.6042], ["Si", "4c", 0.1365, 0.7922, 0.1481], ["Si", "4c", 0.1444, 0.3007, 0.6499], ["Si", "4c", 0.2366, 0.1072, 0.9771], ["Si", "4c", 0.2385, 0.61, 0.4756], ["O", "4c", 0.0121, 0.1849, 0.137], ["O", "4c", 0.018, 0.6764, 0.6361], ["O", "4c", 0.0294, 0.7866, 0.0848], ["O", "4c", 0.0334, 0.3135, 0.5911], ["O", "4c", 0.0509, 0.4511, 0.0865], ["O", "4c", 0.0684, 0.9502, 0.5976], ["O", "4c", 0.0751, 0.9524, 0.7897], ["O", "4c", 0.0762, 0.4487, 0.2898], ["O", "4c", 0.0877, 0.1188, 0.2925], ["O", "4c", 0.0953, 0.6079, 0.7893], ["O", "4c", 0.1103, 0.7136, 0.2379], ["O", "4c", 0.1162, 0.2223, 0.74], ["O", "4c", 0.1371, 0.717, 0.5105], ["O", "4c", 0.1377, 0.2178, 0.0119], ["O", "4c", 0.1565, 0.6131, 0.9594], ["O", "4c", 0.1603, 0.1237, 0.4573], ["O", "4c", 0.1773, 0.9501, 0.9619], ["O", "4c", 0.1785, 0.4506, 0.46], ["O", "4c", 0.1943, 0.9505, 0.1626], ["O", "4c", 0.2118, 0.451, 0.6646], ["O", "4c", 0.2181, 0.2884, 0.166], ["O", "4c", 0.2289, 0.7769, 0.6649], ["O", "4c", 0.2375, 0.1841, 0.6143], ["O", "4c", 0.2364, 0.6842, 0.1129]], "relaxed_in": "r²SCAN+U (U = 2.5 eV on Fe)", "starting_structure": "a calculated one from the Materials Project"}, "values": {"magnetic_order": "antiferromagnetic", "kind_of_order_is_decided_in_this_method": true, "net_moment_μB_per_formula_unit": 0.0, "site_moments_μB": {"Fe": [4.02, -4.02], "O4": [0.1, -0.1], "O8": [0.06, -0.06], "O9": [0.06, -0.06], "O16": [0.08, -0.08], "O18": [0.07, -0.07], "O22": [0.06, -0.06]}, "list_of_orders": [{"order": "the ground state's order (spins opposed in none of the Fe–Fe pairs at 5.00 Å, all at 6.62 Å and all at 12.42 Å)", "energy_meV_per_magnetic_atom": -2.6}, {"order": "spins opposed in none of the Fe–Fe pairs at 5.00 Å, all at 6.62 Å and none at 12.42 Å", "energy_meV_per_magnetic_atom": -2.6}, {"order": "spins opposed in all of the Fe–Fe pairs at 5.00 Å, all at 6.62 Å and none at 12.42 Å", "energy_meV_per_magnetic_atom": -2.4}, {"order": "spins opposed in all of the Fe–Fe pairs at 5.00 Å, all at 6.62 Å and all at 12.42 Å", "energy_meV_per_magnetic_atom": -2.4}, {"order": "parallel spins", "energy_meV_per_magnetic_atom": 0}]}, "ground_state": {"method": "r²SCAN+U", "program": "dft", "energy_above_hull_meV_per_atom": 23}, "notes_on_the_results": {"notes": ["By their coarse meshes of k-points, the list's energies can be several meV off.", "Spins are parallel out to 5.00 Å, and opposed in all of the Fe–Fe pairs at 6.62 Å and in all at 7.57 Å.", "This is the lowest state found from 13 collinear starts. The list's distances and energies, per Fe, are from rougher runs with fewer k-points, on the structure relaxed from parallel spins. With the full k-points, and relaxed only where that promised a gain, this state lies 2.6 meV per Fe below parallel spins. Relaxing this order promised next to no gain, so its structure is the one to which the parallel start relaxed. The list leaves out further states, from −1.3 up."]}}